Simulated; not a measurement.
{"formula": "ScPO4", "space_group": "I4_1/amd", "property": "the optical frequencies, with the atoms that move in each", "method": {"name": "lattice dynamics at Γ, starting from the crystal as relaxed in r²SCAN+D4", "program": "our DFT code", "run_in": "r²SCAN+D4", "as_run": ["Our DFT code calculated the vibrations at Γ from displacements in r²SCAN+D4, for the relaxed crystal."], "in_general": "The harmonic frequencies at the zone centre of the primitive cell are calculated in the ground state's own method and magnetic order, for a metal or an insulator. They leave out the longitudinal shift, anharmonicity and the rest of the zone, so they can't show that a crystal is stable. Against 15 or more crystals' measurements, r²SCAN's and HSE06's highest frequency was typically 2 or 3% off, more if soft. Our DFT code gives the force constants, or VASP the forces on displaced atoms, from which our own scripts take them. The scripts impose the crystal's symmetry and the acoustic sum rule, and find the modes."}, "notes": ["Our DFT code calculated the vibrations at Γ from displacements in r²SCAN+D4, for the relaxed crystal."], "structure": {"origin_choice": 2, "cell": {"a": 6.567, "c": 5.785}, "sites": [["Sc", "4a", 0, 0.75, 0.125], ["P", "4b", 0, 0.25, 0.375], ["O", "16h", 0, 0.0693, 0.2065]], "relaxed_in": "r²SCAN+D4", "starting_structure": "a measured one from the Crystallography Open Database"}, "values": {"lowest_optical_vibration_at_Γ_in_cm⁻¹": 120, "highest_vibration_at_Γ_without_the_longitudinal_shift_in_cm⁻¹": 1088}, "notes_on_the_results": {"notes": ["Optical vibrations at Γ in cm⁻¹, each with the element that has the largest share of its kinetic energy: 120 (100% O), 183 (×2, 89% O), 232 (×2, 51% Sc), 245 (86% Sc), 262 (100% O), 279 (×2, 64% Sc), 320 (100% O), 329 (60% Sc), 336 (×2, 46% O), 350 (63% O), 357 (×2, 96% O), 432 (100% O), 473 (100% O), 501 (×2, 69% O), 565 (100% O), 588 (×2, 75% O), 645 (59% O), 666 (69% O), 994 (×2, 60% O), 1006 (100% O), 1027 (100% O), 1041 (×2, 61% O), 1079 (56% O), 1088 (63% O). In a polar crystal these are the transverse frequencies.", "Each element's frequency in cm⁻¹, if one of its atoms moved in every primitive cell, all in step, with the other atoms held, as a root mean square over sites and directions: Sc 284, P 737 and O 609. The root mean square of all the frequencies at Γ, with the three acoustic ones as zero, is 592 cm⁻¹."]}, "run_times": {"this_calculation": ["Our DFT code, r²SCAN+D4 finite-difference Γ-point phonons with their ground state (12 atoms, 72 k-points): 27 s on 16 vCPUs (Intel Xeon)."]}}